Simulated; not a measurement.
{"formula": "KAg2MoBr8", "space_group": "P-1", "property": "orbital make-up of the electronic states", "method": {"name": "r²SCAN+U+rVV10 (U = 2.7 eV on Mo), with Löwdin's projections of the states", "program": "our DFT code", "known_error": "In our tests on eleven compounds of Cr to Ni, VASP's U, which acts on other orbitals than our DFT code's, gave the d states 1 to 9 points more of the valence edge, in one made the lowest empty state another band's, and moved the d states' centre up by up to 0.4 eV and the anion's p down by up to 0.6 in the five where those were compared, while another choice of orbitals often changes a share by 10 to 60% of itself."}, "notes": ["Our DFT code projects the states on free atoms' orbitals, made orthogonal by Löwdin's method, and our own script averages over energy, so counts and shares are approximate.", "A shell's centre is the mean energy of the middle 80% of its filled states, over all its element's atoms, and its marks are the means around their 10% and 90% points. Its count includes its share of the bonds, so a formally empty shell has one too.", "Energies are from the Fermi level, and states are counted down to −12 eV, or −17 for K 3p, Mo 4d and Br 4p. A shell may have gaps between its marks, so its centre is a mean and needn't be a level. Weight in a distant band can pull a mark far out, and the centre too.", "The U lowers the filled states of the shell that it acts on and raises the empty ones, so these figures depend on its size.", "Densities of states are of both spins, and are converged to about 5%, except beside narrow peaks and in dips. Those at the Fermi level are averaged over about 0.1 eV, so beside a steep edge they take in its tail.", "The empty d shell of K isn't projected on, though those of Ca, Sr and Ba are. So the other atoms' figures take in part of that weight, and can read up to about a fifth higher than they would beside one of those three.", "The rest of the states lies in shells that aren't named, such as most elements' outer s, or in no orbital, as between the atoms. Most metals' empty p shells aren't projected on, so their neighbours' counts and shares take in part of that weight.", "These states are calculated without spin–orbit coupling, which would split Br 4p.", "The remaining notes are on the crystal's structure and ground state.", "r²SCAN+U+rVV10 can choose the wrong magnetic order, or give one to a crystal that really has none."], "caution": "The crystal's structure or ground state is in some doubt; see the notes after the results.", "structure": {"cell": {"a": 6.859, "b": 6.213, "c": 8.192, "alpha": 78.77, "beta": 85.12, "gamma": 83.43}, "sites": [["K", "1a", 0, 0, 0], ["Ag", "2i", 0.4604, 0.4984, 0.7519], ["Mo", "1g", 0, 0.5, 0.5], ["Br", "2i", 0.0512, 0.5795, 0.792], ["Br", "2i", 0.1707, 0.8387, 0.3589], ["Br", "2i", 0.3448, 0.2681, 0.5235], ["Br", "2i", 0.5002, 0.7865, 0.945]], "relaxed_in": "r²SCAN+U+rVV10 (U = 2.7 eV on Mo)", "starting_structure": "a calculated one from the Alexandria database"}, "values": {"filled_shells": {"K 3p": {"electrons_per_atom": 6.0, "centre_eV": -12.63, "lower_mark_eV": -12.7, "upper_mark_eV": -12.5}, "Ag 4d": {"electrons_per_atom": 9.8, "centre_eV": -2.97, "lower_mark_eV": -4.1, "upper_mark_eV": -1.3}, "Mo 4d": {"electrons_per_atom": 4.6, "centre_eV": -2.83, "lower_mark_eV": null, "upper_mark_eV": -0.5}, "Br 4p": {"electrons_per_atom": 5.4, "centre_eV": -2.25, "lower_mark_eV": -4.2, "upper_mark_eV": -0.6}}, "states_at_the_fermi_level_per_eV_per_atom": 0.43, "mean_states_per_eV_per_atom_in_ranges_from_the_fermi_level": {"−1.5 to 0 eV": 1.07, "−0.3 to 0 eV": 0.47, "0 to 0.3 eV": 0.48, "0 to 1.5 eV": 0.11}, "shares_at_the_fermi_level_percent": {"Br 4p": 73, "Ag 4d": 15, "Mo 4d": 11, "the rest": 2}, "states_at_the_fermi_level_per_eV_per_atom_of_its_element": {"Ag 4d": 0.38, "Mo 4d": 0.56, "Br 4p": 0.47}}, "ground_state": {"method": "r²SCAN+U+rVV10", "program": "our DFT code", "energy_above_hull_meV_per_atom": 68, "magnetic_order": "ferromagnetic", "kind_of_order_is_decided_in_this_method": false}, "notes_on_the_results": {"notes": ["Part of Mo 4d lies far down, among the s bands, which pull its lower mark down to −5.9 eV, so that isn't given as a value.", "Within 1.5 eV of the Fermi level the density of states, per eV and atom and averaged over about 0.1 eV, is highest (1.42) at −1.40 eV. Within 1.5 eV of the Fermi level it is lowest (0.000) at the upper end of that range.", "The remaining notes are on the crystal's structure and ground state.", "The crystal's relaxation moved far from the starting structure.", "The magnetic order is undecided, since the lowest states are too close to rank with confidence.", "The electrons with a U may settle in several states, and this is the lowest that a search found in this cell.", "The crystal comes out as a metal with its U, which suits insulators: a U favours moments, and an order of charges or orbitals that would open a gap can be missed."]}, "run_times": {"this_property": ["Our DFT code, r²SCAN+U+rVV10 single point with density of states (12 atoms, 180 k-points, 880-point k-mesh for the density of states, spin-polarised): 3.0 min on 16 vCPUs (Intel Xeon)."]}}